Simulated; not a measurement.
{"property": "capture of carriers at a defect's level", "host": "diamond", "formula": "C", "space_group": "Fd-3m", "defect": "Be on a site of C next to an interstitial C", "symbol": "Be_C–C_i", "level": "(-1/-2)", "method": "Every value is calculated by DFT, and not measured, in our plane-wave PAW DFT code. Each is under its method's name: the screened hybrid HSE06; DD-r²SCAN, which is r²SCAN with a share of 1/ε∞ = 0.173 of unscreened exact exchange; the middle-range hybrid HISS; or plain r²SCAN, whose gap is too narrow. The cell has 216 sites, on r²SCAN's lattice, with a shifted 2×2×2 k-mesh and smooth cutoffs centred on 390 eV (HSE06, DD-r²SCAN, HISS and r²SCAN). Each charge's start came from a search of many sites, shapes and spins in r²SCAN and HSE06, on an earlier build. HSE06 relaxed those starts. To find two states that a downhill path joins, one charge's structure is then given the other charge and relaxed. Each method relaxed both states at those spins, and followed each along the line through the minima, with closed shells kept unpolarised. Lower electronic states were searched for at both minima's structures, and not at the other points. The points take a looser SCF tolerance than the default, which moved a test's energy by under 0.2 meV. Where the carrier leaves its orbital on the defect, the difference of the two curves is extended as a straight line. Levels have Kumagai and Oba's correction (Phys. Rev. B 89, 195205), and count from that method's own band edges. Cross-sections follow Alkauskas, Yan and Van de Walle (Phys. Rev. B 90, 075202), on each method's anharmonic curves. All take HSE06's electron–phonon coupling with the bands within 26 meV of the edge, uncorrected for the cell's charge, and a point charge's Sommerfeld factor at HSE06's harmonic mean mass. That analysis is by our own code. There is no spin–orbit coupling, dispersion term, vibrational entropy or narrowing of the gap by vibrations.", "lab_check": {"result": "This kind missed most of the marks that were set before it was compared with measurements. Only its levels passed. The figures are HSE06's, mostly for Si, Ge and GaN, and no gate oxide or silicon nitride was checked.", "levels": "Passed in HSE06 and DD-r²SCAN, and missed in the other two. 55 of 57 were found, and missed by 0.13 eV on average (10% of the gap), and by up to 0.67. DD-r²SCAN's missed by 0.13, HISS's by 0.18 and r²SCAN's by 0.28. Differences within a host missed by 0.14 eV, which is 90% of their mean size, though those over 0.2 eV had the right sign in 93% of pairs. The only three in oxides (Ga₂O₃ and ZnO) were all about 0.4 eV too shallow (34 to 71% of their depth). HSE06's gaps of GaN and AlN are 8% too narrow, and the other hybrids' 5 to 16% too wide. Oxides' gaps may be further off.", "relaxation_energies": "Missed. 20 were too large by 0.17 eV on average (53% of the measured mean), as an offset and not a factor, and the other hybrids' were larger still. In GaN about 0.07 eV of that comes from how the measured ones are defined. Changes within a host were good to 28%, and those over 0.1 eV had the right sign in 96% of pairs. Ten phonon energies were 37% too low, largely as they leave out the ions beyond the cell.", "light": "Missed. All 16 energies were too low, by 0.45 eV on average (17%; DD-r²SCAN's missed by 12% and HISS's by 11%) and by up to 1.3 in ZnO, though changes over 0.2 eV within a host all had the right sign. Ten widths in GaN were within 11% on average, but their order was unreliable.", "cross_sections": "Missed badly. 30 of 44 got a value. The 16 that release under three times their relaxation energy were off by a median factor of 10, and by up to 10⁵. The other 14 were off by a median factor of about 6,000, and by up to 10¹⁰ or more, nearly all too low, as were all 7 at attractive centres.", "barriers": "Missed. The cross-sections' own had a value for only 11, which missed by 0.02 eV on average, or as much as their size. Of the 16 classical barriers on the curves, 8 were under 0.1 eV, and the rest were 0.12 to 2.3 eV. So a high barrier or a small cross-section here doesn't show that the real capture is slow."}, "known_error": "A random sample, of 69 levels of 25 defects, was repeated in HSE06 in a cell about twice as large, at one k-point. In gaps over 2 eV the levels moved by 0.3% of the gap on average, the relaxation energies by 1.5% of their mean and the barriers by 5% of theirs. In narrower gaps those were 1.3%, 7% and 27%, the last mostly in a few cases. Cross-sections typically moved under twofold, but at worst by over 10⁵ (in Ge). By the later, fuller set of those repeats, about one in nine distances between the minima, and one in seven Huang–Rhys factors, moved by 10% or more. Searching 26 crossings in all coordinates changed their barriers by about 20% of their mean, and lowered 5 by over 0.1 eV. In a small cell, VASP's HSE06 repeated 172 sums of the two relaxation energies to 0.3% of their mean in the wider gaps, and to 0.5% in the narrower. In one more it ended in another electronic state, and was 55% higher. A barrier that rests on an extended curve is rough. Searching 61 defects again, with three times the random moves, found a lower state at 7 of their 183 stable charges (4%).", "definitions": "Q is the mass-weighted distance along the straight line from the higher charge's minimum (x = 0) to the lower's (x = 1). A charge's relaxation energy is its energy at the other's structure above its own minimum. Its phonon energy is from the cell's curvature along Q about that minimum, and its Huang–Rhys factor counts the phonons in its relaxation. A barrier on the curves is the least classical energy at which the two states meet, with the carrier at its band's edge. Tunnelling or a crossing off the line can make a real activation energy far lower, and a repulsive centre's field adds to it. Marcus's is (released − λ)²/4λ, for the mean relaxation energy λ, where the two are within twofold. A capture is inverted if it releases more than the final charge's relaxation energy. Light's energies are vertical ones, between the level and that band's edge. They're given where they lie in the gap and both charges keep the carrier on the defect, and don't show that it glows. A width is at half height, for a Gaussian. It takes one vibration along the line for all those in the cell, and so is narrower than they would give wherever soft and stiff ones both take part. A cross-section is for direct capture by many phonons alone, into one final structure, and is the coefficient over √(3kT/m), with the density-of-states mass. It leaves out capture through excited or hydrogen-like states, other vibrations, Auger capture and light, so a real one can be far larger. The carrier is taken to be in its band, though many oxides trap holes by themselves. A host's atom between the sites, with an empty site beside it, has sometimes just swung aside by about 1 Å, with its bonds whole. A small v is a vacancy.", "notes_with_values_in_HSE06_unless_they_name_another_method": ["Some of these results are doubtful; see the notes after them."], "band_gap_eV": {"HSE06": 5.29, "DD-r²SCAN": 5.59, "HISS": 6.02, "r²SCAN": 4.36}, "level_above_valence_band_eV": {"HSE06": 4.16, "DD-r²SCAN": 4.39, "HISS": 4.66, "r²SCAN": 3.67}, "distance_between_the_minima_u½Å": {"HSE06": 0.61, "DD-r²SCAN": 0.61, "HISS": 0.63, "r²SCAN": 0.57}, "longest_move_of_an_atom_Å": {"HSE06": 0.07, "DD-r²SCAN": 0.07, "HISS": 0.07, "r²SCAN": 0.06}, "states": [{"charge": -1, "net_spin_μB": 1, "structure_in_HSE06": "One Be lies on a 4-fold site of C, with 5 C at 1.63 to 1.87 Å. One C lies 0.77 Å from a 4-fold site of C, with 3 C at 1.32 to 1.47 Å and 1 Be at 1.87 Å. Those two atoms are 1.87 Å apart. Of the host's other atoms, these have drawn apart: C–C from 1.54 to 2.15 Å and C–C from 1.54 to 2.12 Å.", "relaxation_energy_eV": {"HSE06": 0.23, "DD-r²SCAN": 0.24, "HISS": 0.26, "r²SCAN": 0.2}, "phonon_energy_meV": {"HSE06": 72, "DD-r²SCAN": 73, "HISS": 75, "r²SCAN": 72}, "Huang_Rhys_factor": {"HSE06": 3.2, "DD-r²SCAN": 3.2, "HISS": 3.5, "r²SCAN": 2.8}}, {"charge": -2, "net_spin_μB": 0, "structure_in_HSE06": "One Be lies on a 4-fold site of C, with 5 C at 1.64 to 1.93 Å. One C lies 0.73 Å from a 4-fold site of C, with 3 C at 1.30 to 1.44 Å and 1 Be at 1.93 Å. Those two atoms are 1.93 Å apart. Of the host's other atoms, these have drawn apart: C–C from 1.54 to 2.20 Å and C–C from 1.54 to 2.07 Å.", "relaxation_energy_eV": {"HSE06": 0.22, "DD-r²SCAN": 0.23, "HISS": 0.25, "r²SCAN": 0.2}, "phonon_energy_meV": {"HSE06": 72, "DD-r²SCAN": 73, "HISS": 75, "r²SCAN": 72}, "Huang_Rhys_factor": {"HSE06": 3.1, "DD-r²SCAN": 3.1, "HISS": 3.4, "r²SCAN": 2.7}}], "electron_capture": {"reaction": "Be_C–C_i(-1) + e⁻ → Be_C–C_i(-2)", "centre": "repulsive", "energy_released_eV": {"HSE06": 1.14, "DD-r²SCAN": 1.2, "HISS": 1.35, "r²SCAN": 0.69}, "barrier_on_the_curves_eV": {"HSE06": "not found, as too few points count", "DD-r²SCAN": "not found, as too few points count", "HISS": "not found, as the level stops moving"}, "Marcus's_barrier_eV": {"HSE06": 0.93, "DD-r²SCAN": 1.0, "HISS": 1.16, "r²SCAN": 0.3}, "emitted_light_eV": {"HSE06": 0.92, "DD-r²SCAN": 0.97, "HISS": 1.1, "r²SCAN": 0.49}, "its_width_at_0_K_eV": {"HSE06": 0.28, "DD-r²SCAN": 0.29, "HISS": 0.3, "r²SCAN": 0.27}, "absorbed_light_that_frees_the_carrier_eV": {"HSE06": 1.36, "DD-r²SCAN": 1.43, "HISS": 1.62, "r²SCAN": 0.89}, "direct_multiphonon_cross_section_at_300_K_cm²": {"r²SCAN": 1.8e-20}, "in_HSE06": {"coupling_eV_per_u½Å": 0.055, "coupling_taken_at": "Be_C–C_i(-2)", "Sommerfeld_factor_at_300_K": 0.00065}}, "hole_capture": {"reaction": "Be_C–C_i(-2) + h⁺ → Be_C–C_i(-1)", "centre": "attractive", "energy_released_eV": {"HSE06": 4.16, "DD-r²SCAN": 4.39, "HISS": 4.66, "r²SCAN": 3.67}, "barrier_rests_on_an_extended_curve_in": "HSE06, DD-r²SCAN, HISS and r²SCAN", "barrier_on_the_curves_eV": {"HSE06": "over 2.5", "DD-r²SCAN": "over 2.5", "HISS": "over 2.5", "r²SCAN": "over 2.5"}, "Marcus's_barrier_eV": {"HSE06": "over 2.5", "DD-r²SCAN": "over 2.5", "HISS": "over 2.5", "r²SCAN": "over 2.5"}, "emitted_light_eV": {"HSE06": 3.93, "DD-r²SCAN": 4.15, "HISS": 4.4, "r²SCAN": 3.47}, "its_width_at_0_K_eV": {"HSE06": 0.3, "DD-r²SCAN": 0.31, "HISS": 0.33, "r²SCAN": 0.28}, "absorbed_light_that_frees_the_carrier_eV": {"HSE06": 4.38, "DD-r²SCAN": 4.62, "HISS": 4.92, "r²SCAN": 3.87}, "doubts_on_the_cross_section": "In HSE06 the capture releases over three times its relaxation energy, where one vibration gives far too little, and other routes usually take over. An attractive centre often captures much faster through its hydrogen-like states.", "direct_multiphonon_cross_section_at_300_K_cm²": {"HSE06": "under 1e-24", "DD-r²SCAN": "under 1e-24", "HISS": "under 1e-24", "r²SCAN": "under 1e-24"}, "in_HSE06": {"coupling_eV_per_u½Å": 0.046, "coupling_taken_at": "Be_C–C_i(-1)", "Sommerfeld_factor_at_300_K": 32.0}}, "agreement_between_methods": {"the_level_lies": {"in the gap's upper half": "HSE06, DD-r²SCAN, HISS and r²SCAN"}, "the_electron's_capture_is": {"inverted": "HSE06, DD-r²SCAN, HISS and r²SCAN"}, "the_hole's_capture_is": {"inverted": "HSE06, DD-r²SCAN, HISS and r²SCAN"}, "range_of_λ_among_the_hybrids_as_percent_of_its_mean": 15}, "atoms_in_HSE06": {"orbital_that_takes_the_carrier": "By Löwdin's projections at x = 0.5 and one k-point, which can make like atoms differ, it has 51% on C2 (mostly p) and 12% on C1 (mostly p), and 3% on the half of the atoms that is furthest from the defect.", "bonds_and_near_distances_that_change_most_Å_from_-1_to_-2": ["Be1–C1 1.875 → 1.932", "C4–C1 1.472 → 1.440", "C10–C9 1.513 → 1.487", "C8–C4 1.504 → 1.478", "C3–C1 1.331 → 1.354", "C2–C1 1.325 → 1.302"], "columns": "atom | place at x = 0, in Å from the defect's middle | move to x = 1, in Å | moments at x = 0 and 1, in μB", "nearest_atoms": ["C1 | 0.05 0.51 0.78 | -0.04 0.03 0.05 | 0.09 0.00", "Be1 | -0.05 -0.51 -0.78 | 0.03 -0.01 0.01 | 0.00 0.00", "C2 | -0.01 1.83 0.87 | 0.05 0.01 0.01 | 0.46 0.00", "C3 | 1.19 0.24 0.16 | -0.02 0.01 0.04 | 0.02 0.00", "C4 | -0.87 0.13 1.87 | -0.05 -0.01 -0.02 | 0.04 0.00", "C5 | -0.92 0.47 -1.75 | 0.01 -0.01 0.01 | 0.01 0.00", "C6 | -0.95 -1.51 0.15 | 0.00 0.00 -0.01 | 0.01 0.00", "C7 | 1.00 -1.44 -1.72 | -0.01 -0.01 -0.01 | 0.00 0.00", "C8 | -1.83 -0.63 1.00 | -0.02 -0.02 0.00 | 0.01 0.00", "C9 | 0.93 2.31 1.85 | 0.05 0.02 -0.03 | 0.04 0.00", "C10 | 1.85 3.12 0.96 | 0.03 0.02 0.00 | 0.04 0.00"]}, "curves_in_HSE06": {"columns": "x | Q in u½Å | the cell's energy in eV above its own minimum, of Be_C–C_i(-1) | of Be_C–C_i(-2). Brackets mark a point that the curve leaves out, as one charge's electrons are changing their state there or before it, and a dash one that wasn't obtained.", "points": ["-3.28 | -2.00 | 2.606 | (3.464)", "-2.43 | -1.48 | 1.407 | 2.267", "-1.61 | -0.98 | 0.605 | 1.364", "-0.78 | -0.48 | 0.142 | 0.670", "0.00 | 0.00 | 0.000 | 0.220", "0.25 | 0.15 | 0.014 | 0.126", "0.50 | 0.30 | 0.057 | 0.057", "0.75 | 0.46 | 0.128 | 0.014", "1.00 | 0.61 | 0.227 | 0.000", "1.78 | 1.09 | 0.717 | 0.147", "2.58 | 1.57 | 1.482 | 0.610", "3.37 | 2.05 | 2.504 | 1.407", "4.19 | 2.55 | (3.820) | 2.606"]}, "host_crystal": {"primitive_cell_Å": ["0.0000 1.7799 -1.7799", "-1.7799 -1.7799 0.0000", "0.0000 1.7799 1.7799"], "supercell_matrix": [[-3, 0, 3], [-3, 0, -3], [-3, -6, -3]], "nearest_image_Å": 10.7, "means_over_directions_in_r²SCAN": {"optical_permittivity": 5.78, "static_permittivity": 5.78}, "masses_of_one_band_and_valley_in_HSE06": {"electron": {"density_of_states": 0.48, "harmonic_mean": 0.37}, "hole": {"density_of_states": 0.61, "harmonic_mean": 0.33}}}, "notes_on_the_results": {"notes_with_values_in_HSE06_unless_they_name_another_method": ["This Be_C–C_i(-1) lies 0.19 eV above the lowest that was found at that charge, and so is metastable. The level between the two charges' lowest states is at 4.35 eV from the valence band's edge.", "Be_C–C_i(-1) is never the lowest charge if another defect of the same atoms counts at 0 (a negative U), by at least 0.02 eV: 0 and -2 are equal at 4.36 eV from the valence band's edge.", "In the search for starts Be_C–C_i(-2) had another spin within 0.1 eV, so its spin is undecided.", "In r²SCAN the search's lowest Be_C–C_i(-2) had a net spin of 2 μB, but that method's values here are at HSE06's spin.", "In HISS the level stops moving along the line before it reaches the conduction band. An excited state, which an extended curve may follow, or other motions could still take it there, so this doesn't show that electrons are captured slowly."]}, "run_times": ["HSE06 relaxation and search for lower electronic states in our DFT code, 4 runs (217 atoms): 27 to 40 s each on one H100.", "HSE06 in our DFT code: both charges' relaxations, the points of both curves, and the searches for lower electronic states (217 atoms): 235 s on one H100.", "HSE06 relaxation of the perfect supercell, and band edges in the primitive cell, in our DFT code (216 atoms): 9 s on one H200.", "HSE06 electron–phonon couplings with the band edges in our DFT code (217 atoms): 116 s on one H100.", "DD-r²SCAN in our DFT code: both charges' relaxations, the points of both curves, and the searches for lower electronic states (217 atoms): 268 s on one H100.", "DD-r²SCAN relaxation of the perfect supercell, and band edges in the primitive cell, in our DFT code (216 atoms): 15 s on one H200.", "HISS in our DFT code: both charges' relaxations, the points of both curves, and the searches for lower electronic states (217 atoms): 285 s on one H100.", "HISS relaxation of the perfect supercell, and band edges in the primitive cell, in our DFT code (216 atoms): 27 s on one H200.", "r²SCAN in our DFT code: both charges' relaxations, the points of both curves, and the searches for lower electronic states (217 atoms): 1,335 s on 32 vCPUs (AMD EPYC 9755).", "r²SCAN relaxation of the perfect supercell, and band edges in the primitive cell, in our DFT code (216 atoms): 27 s on 32 vCPUs (Intel Xeon)."]}